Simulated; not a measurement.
{"formula": "SrCa2Ag4", "space_group": "Immm", "property": "optical response and colour of a metal", "method": {"name": "r²SCAN", "program": "dft", "known_error": "In our tests on 21 metals, its reflectance near 633 nm missed the measured one by 4 percentage points in the median, but by 19 to 28 in copper, TiN and AuAl₂, and in an earlier test by 38 in VN."}, "notes": ["The spectrum is that of independent particles, without local fields or spin–orbit coupling. The free electrons' damping isn't calculated, but taken as 0.1 eV. The transitions between bands are smeared by 0.1 eV, and their lifetimes, which would smooth peaks and dips, are left out.", "A reflectance is a flat surface's at normal incidence, and the colour is that of its mirror reflection in daylight. They and ε are means over polarisations. The film is free-standing and has that mean ε, and the sunlight is AM1.5G. The sphere is far smaller than the wavelength, and a value for a range is a mean over photon energy.", "r²SCAN puts the filled d bands of Ag too high, so any transitions from them begin too low, in a true metal by some tenths of an eV.", "The lowest plasmon is taken as the first energy at which ε₁ rises through zero with an ε₂ under 2, or under 5 if that zero is sharp. The strongest peak of energy loss can lie far higher."], "structure": {"cell": {"a": 4.101, "b": 4.618, "c": 19.817}, "sites": [["Sr", "2a", 0, 0, 0], ["Ca", "4j", 0.5, 0, 0.3116], ["Ag", "4i", 0, 0, 0.4306], ["Ag", "4j", 0.5, 0, 0.1487]], "relaxed_in": "r²SCAN", "starting_structure": "a calculated one from the Alexandria database"}, "values": {"unscreened_plasma_energy_of_free_electrons_eV": 4.36, "least_unscreened_plasma_energy_over_polarisations_eV": 3.67, "polarisation_of_plasmon_and_onset": "along b", "lowest_plasmon_eV": 4.24, "interband_onset_eV": null, "width_of_clear_window_above_plasmon_eV": 0.0, "reflectance_percent": {"450 nm": 66, "550 nm": 70, "633 nm": 68, "650 nm": 68}, "permittivity_at_633_nm": {"ε1": -10, "ε2": 9.9}, "interband_ε2": {"0.5 eV": 60, "0.75 eV": 30, "1 eV": 23, "1.25 eV": 27, "1.5 eV": 19, "2 eV": 9.5, "3 eV": 3.2, "5 eV": 3.3}, "plasmonic_quality_−ε1/ε2_at_633_nm": 1.0, "colour_CIELAB": {"L*": 87, "a*": -2, "b*": 2, "C*": 3}, "sunlight_absorbed_by_an_opaque_piece_percent": 30, "daylight_through_a_10_nm_film_percent": 42, "width_of_hyperbolic_range_eV": 0.0, "absorption_of_a_small_sphere_in_water_um2_per_um3": {"400 to 700 nm": 39, "700 to 1350 nm": 5.5}, "mean_interband_ε2_from_800_to_2500_nm": 29}, "ground_state": {"method": "r²SCAN", "program": "dft", "energy_above_hull_meV_per_atom": 10, "magnetic_order": "none"}, "notes_on_the_results": {"notes": ["The free electrons' plasma energy is 4.36 eV (3.7 along a, 5.0 along b and 4.4 along c). The plasmon is given for light polarised along b, where the crystal conducts best. With the transitions between bands, the lowest plasmon lies at 4.24 eV, where that polarisation's ε₁ rises through zero and ε₂, with the free electrons' part, is 1.8. By axis, the lowest plasmons are: 4.16 eV along a, 4.24 eV along b and 4.18 eV along c.", "Up to 8 eV, the mean ε₂ of the transitions between bands has a local peak of 3.5 at 5.2 eV. For light polarised along b, the ε₂ of the transitions between bands is already over 1 at 0.3 eV, the lowest energy that is looked at, so no onset is given. It is over 1 at the plasmon, so no clear window, in which it would stay under 1, opens there.", "At 633 nm, by axis, ε is −5.0 + 11i along a, −9.9 + 11i along b and −15 + 7.7i along c. Depending on the polarisation, it reflects 55% along a, 67% along b and 81% along c, a contrast of 26 points.", "Between 0.5 and 5 eV, a small sphere of it in water absorbs with its most prominent peak at 3.34 eV, where its cross-section for each volume is 144 μm² per μm³ and ε is −3.0 + 1.9i for the polarisation that absorbs most. The sphere's plasmon needs ε₁ near −3.5 and a small ε₂.", "From 5.77 eV to 6.26 eV, ε₁ is negative for one polarisation and positive for another, and that is the widest of several such stretches. But to count as hyperbolic it has to be larger in size than ε₂ in both, and no such range is 0.05 eV wide. Within that stretch it comes nearest at 6.10 eV, where ε is 0.53 + 3.9i along a, −0.34 + 2.9i along b and −0.46 + 3.3i along c."]}, "run_times": {"this_property": ["r²SCAN single point with independent-particle optics (7 atoms, 392 k-points, 67 empty bands): 20 min on 4 vCPUs (AMD EPYC)."]}}